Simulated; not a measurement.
{"formula": "BaAgNbSe4", "space_group": "P2_1/m", "property": "large polarons", "method": {"name": "r²SCAN+rVV10, by Fröhlich's model and Feynman's solution of it, from the band masses, the Born charges and the vibrations at Γ, with the response to a field in r²SCAN", "program": "dft", "known_error": "In our tests on six simple semiconductors and halides, the electrons' coupling lay within 20% of the value that follows from measurements in five (listed by Devreese, arXiv:cond-mat/0004497) and was half of it in CuCl (whose measured phonon we took from memory), and holes, edges of d or f bands and compounds of Pb, Bi or Po weren't tested."}, "notes": ["Spin–orbit coupling is left out. Where an edge is made of the levels of Se, other than s levels, it can change that carrier's mass severalfold, and the other values change with the mass.", "Masses are in electron masses, at the polar phonons' energy from each band edge, and α is the Fröhlich coupling. The model leaves out short-range forces, which can trap a carrier whatever its α.", "Here k is in the reciprocal vectors of the cell that is given.", "The remaining notes are on the crystal's structure and ground state.", "r²SCAN+rVV10 puts Cu's and Ag's filled d levels too high, so such a compound's gap is typically 0.6 to 1.1 eV too narrow, and can close."], "caution": "Some of these results are doubtful; see the notes after them.", "structure": {"cell": {"a": 6.259, "b": 7.461, "c": 8.871, "beta": 104.79}, "sites": [["Ag", "2e", 0.1966, 0.25, 0.3533], ["Ba", "2e", 0.262, 0.25, 0.9206], ["Nb", "2e", 0.6958, 0.25, 0.3109], ["Se", "2e", 0.8526, 0.25, 0.0857], ["Se", "2e", 0.9611, 0.25, 0.5576], ["Se", "4f", 0.4562, -0.0065, 0.2737]], "relaxed_in": "r²SCAN+rVV10", "starting_structure": "a calculated one from the Alexandria database"}, "values": {"electron_frohlich_coupling": null, "electron_polaron_binding_meV": null, "electron_polaron_mass_m_e": null, "hole_frohlich_coupling": null, "hole_polaron_binding_meV": null, "hole_polaron_mass_m_e": null, "mean_longitudinal_polar_phonon_meV": null}, "ground_state": {"method": "r²SCAN+rVV10", "program": "dft", "energy_above_hull_meV_per_atom": 70, "magnetic_order": "none"}, "notes_on_the_results": {"notes": ["A polar vibration is so soft that the coupling depends on small errors in the forces. The lowest polar one lies at 19 cm⁻¹, and its kinetic energy is 56% Se and 36% Ba. Adding (2.5 meV)² to the square of each vibration's energy changes the coupling by more than our limit of 8%.", "ε∞ is 6.57 and ε₀ is too large to be sure of, and 1/ε∞ − 1/ε₀, as a mean over directions, is 0.0954. The longitudinal polar modes that screen most lie between 3 and 40 meV. One mean stands for them only roughly. Of all this, only ε∞ counts as a value.", "Electrons, at a point near k = (0, 0.13, 0): the conductivity mass is 1.8, and α uses ⟨√m⟩² = 1.8. Summed over the polar modes, α is 5.30, and with a mean phonon of 9 meV the length √(ħ/2mω) is 15.0 Å. The polaron is bound by 53.5 meV, and its mass is 10. With the band's anisotropy, the coupling is taken to add to the polaron's mass as α = 5.67 would in a round band. The polaron's mass is unsure, since at so strong a coupling it rises steeply with any error in α, and the carrier may trap itself. None of these numbers for the electrons counts as a value, since they rest on that soft vibration, and since in r²SCAN+rVV10 another valley at a point near k = (0, 0.49, 0.5), or a flat stretch of the band, lies within 0.05 eV of their edge, and the model leaves that out.", "Holes, at the zone-boundary point k = (0.5, 0, 0): the conductivity mass is 1.3, and α uses ⟨√m⟩² = 1.4. Summed over the polar modes, α is 4.68, and with a mean phonon of 9 meV the length √(ħ/2mω) is 17.1 Å. The polaron is bound by 47.2 meV, and its mass is 5.2. By direction and band, the masses run from about 0.81 to 3.2 or more, so one mass stands for them only roughly. At 0.37 Å⁻¹ from this edge the band is still within 0.05 eV of it, where even the heaviest fitted mass would put it 0.16 eV away. So the band is flatter along that way than the model takes it to be, or has another valley there, and these carriers' values are rough. None of these numbers for the holes counts as a value, since they rest on that soft vibration.", "The lowest vibration at Γ, at 7i cm⁻¹, is too near zero to tell whether the crystal would distort."]}, "run_times": {"this_property": ["r²SCAN+rVV10 finite-difference Γ-point phonons with their ground state (14 atoms, 36 k-points): 2.2 min on 16 vCPUs (Intel Xeon).", "r²SCAN DFPT permittivity and Born charges with their ground state (14 atoms, 36 k-points, further k-points of its own for the field's response): 34 s on 16 vCPUs (Intel Xeon).", "r²SCAN+rVV10 single point with band energies, 2 runs (14 atoms, 24 k-points): 13 s (bands at 105 k-points) and 18 s (bands at 196 k-points) on 16 vCPUs.", "r²SCAN+rVV10 single point with band energies, 3 runs (14 atoms, 24 k-points): from 24 s (bands at 5 k-points) to 28 s (bands at 10 k-points) on 4 vCPUs (Intel Xeon), summing to 76 s.", "Together these used 58 vCPU-minutes."]}}